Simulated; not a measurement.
{"formula": "RbLuGeS3", "space_group": "P2_1/m", "property": "Bader charges", "method": {"name": "r²SCAN+rVV10, with Bader's analysis of the density", "program": "our DFT code", "known_error": "In our tests on over 100 crystals, our DFT code's and VASP's mean charges of an element differed by 0.01 e in the median, and by about 0.3 e at most, in perchlorates, where our DFT code's match a calculation with all the electrons."}, "notes": ["Sites are numbered by element in the order of the structure's list, and are given only where an element's atoms differ by 0.05 e or more.", "A Bader charge is not an oxidation state: in a salt it's usually smaller, and in an alloy it also counts how the atoms share the space.", "Our own script averages the atoms' charges, and gives any maximum of the density on a bond between two like atoms of a non-metal or metalloid to those atoms.", "The remaining notes are on the crystal's structure and ground state.", "The gap in r²SCAN+rVV10 is typically 20 to 30% too narrow, by our tests."], "structure": {"cell": {"a": 8.377, "b": 3.825, "c": 10.669, "beta": 110.69}, "sites": [["Rb", "2e", 0.2315, 0.25, 0.275], ["Lu", "2e", 0.6325, 0.25, 0.1536], ["Ge", "2e", 0.1331, 0.25, 0.5605], ["S", "2e", 0.1232, 0.25, 0.7739], ["S", "2e", 0.6007, 0.25, 0.8991], ["S", "2e", 0.6679, 0.25, 0.4161]], "relaxed_in": "r²SCAN+rVV10", "starting_structure": "a calculated one from the Open Quantum Materials Database"}, "values": {"mean_charges_e": {"Rb": 0.83, "Lu": 1.97, "Ge": 0.75, "S": -1.18}, "charges_of_unlike_sites_e": {"S1": -1.16, "S2": -1.36, "S3": -1.03}, "mean_basin_volumes_Å3": {"Rb": 27.5, "Lu": 13.6, "Ge": 17.6, "S": 31.8}}, "ground_state": {"method": "r²SCAN+rVV10", "program": "our DFT code", "energy_above_hull_meV_per_atom": 24, "magnetic_order": "none"}, "notes_on_the_results": {"notes": ["The basins leave out 4% of the cell, where the density is under 0.001 electrons per bohr³."]}, "run_times": {"this_property": ["Our DFT code, r²SCAN+rVV10 single point with Bader charges (12 atoms, 120 k-points): 14 s on 16 vCPUs (Intel Xeon)."]}}